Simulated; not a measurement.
{"formula": "K3V5O14", "space_group": "P31m", "property": "spin–orbit splittings at the band edges", "method": {"name": "r²SCAN with spin–orbit coupling", "program": "dft", "known_error": "In our tests on 11 semiconductors with no atom heavier than tellurium, r²SCAN's split-off energies were typically 5% under the measured ones (in Carrier and Wei, arXiv:cond-mat/0403409), while its gaps are usually too narrow, and its spin splittings have had only one test against measurement (Sakano et al., arXiv:1205.3005)."}, "notes": ["The bands, and so the gap, were made self-consistent with spin–orbit coupling, with no atom moved.", "The remaining notes are on the crystal's structure and ground state.", "In our tests on thirteen oxides of pentavalent V, the gap in r²SCAN was from 13% narrower than the measured one to 30% wider, and more often wider."], "structure": {"cell": {"a": 8.645, "c": 5.063}, "sites": [["K", "3c", 0.3909, 0, 0], ["V", "2b", "1/3", "2/3", 0.4677], ["V", "3c", 0.7712, 0, 0.4791], ["O", "2b", "1/3", "2/3", 0.7893], ["O", "3c", 0.1685, 0, 0.4097], ["O", "3c", 0.7512, 0, 0.7929], ["O", "6d", 0.1684, 0.7071, 0.3498]], "relaxed_in": "r²SCAN", "starting_structure": "a measured one from the Crystallography Open Database"}, "values": {"r²SCAN_gap_without_the_coupling_eV": 2.44, "r²SCAN_gap_with_the_coupling_eV": 2.43, "valence_top_at": "L", "conduction_bottom_at": "Γ", "valence_spin_splitting_meV": 0, "valence_spin_splitting_coefficient_α_eV_Å": "under 0.05", "conduction_spin_splitting_meV": 0, "conduction_spin_splitting_coefficient_α_eV_Å": "under 0.05"}, "ground_state": {"method": "r²SCAN", "program": "dft", "energy_above_hull_meV_per_atom": 0, "magnetic_order": "none"}, "notes_on_the_results": {"notes": ["Without the coupling, neither edge is a threefold level that lies clear of the other bands, so no split-off energy is given.", "Spins at the valence edge: the band's two branches lie within 1 meV of each other. Near L they have no splitting that is linear in k, or one with a coefficient under 0.05 eV Å. The fit gives about 0.015, which is too small to be resolved here.", "Spins at the conduction edge: the band's two branches lie within 1 meV of each other. Near Γ they have no splitting that is linear in k, or one with a coefficient under 0.05 eV Å."]}, "run_times": {"this_property": ["r²SCAN+SOC single point with band energies (22 atoms, 45 k-points, with a search for the band edges over many further k-points): 61 s on 16 vCPUs (AMD EPYC)."]}}